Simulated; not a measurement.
{"formula": "NiV2Se4", "space_group": "P-3m1", "property": "band gap", "method": {"name": "HSE06, without phonons or spin–orbit coupling", "program": "dft", "known_error": "In our tests on 44 magnetic insulators of 3d metals, HSE06 missed the measured gap, mostly an edge of absorption, by 0.7 eV on average, and was usually too wide."}, "notes": ["Whether the gap is direct is judged in the zone of the magnetic cell, which is twice as large as the crystal's primitive cell and folds its bands.", "HSE06 can open a false gap in a magnetic chalcogenide, pnictide or intermetallic compound of V, Cr, Fe, Co or Ni that is really a metal, or make a real gap far too wide: in one of our tests three times the measured one.", "The remaining notes are on the crystal's structure and ground state.", "r²SCAN's large moments can open a gap in a chalcogenide or pnictide of Fe, Co or Ni that is really a metal, as FeSe is, though a real gap may also be over twice as wide.", "r²SCAN+rVV10 can choose the wrong magnetic order, or give one to a crystal that really has none."], "caution": "The crystal's structure or ground state is in some doubt; see the notes after the results.", "structure": {"cell": {"a": 3.619, "c": 11.705}, "sites": [["Ni", "1a", 0, 0, 0], ["V", "2c", 0, 0, 0.256], ["Se", "2d", "1/3", "2/3", 0.1173], ["Se", "2d", "1/3", "2/3", 0.6291]], "relaxed_in": "r²SCAN+rVV10", "starting_structure": "a calculated one from the Materials Project"}, "values": {"band_gap_eV": 1.33, "gap_type": "indirect, but nearly direct", "least_direct_gap_eV": 1.36}, "ground_state": {"method": "r²SCAN+rVV10", "program": "dft", "energy_above_hull_meV_per_atom": 69, "band_gap_eV": 0.16, "magnetic_order": "antiferromagnetic", "kind_of_order_is_decided_in_this_method": false}, "notes_on_the_results": {"notes": ["The remaining notes are on the crystal's structure and ground state.", "The crystal's relaxation began in space group C2/m with 7 atoms in the primitive cell, and ended within 0.03 Å of the higher symmetry of space group P-3m1.", "Another structure of this formula, a measured one (COD 4344328) in space group C2/m, lies 51 meV per atom below the crystal.", "The magnetic order is undecided, since the lowest states are too close to rank with confidence."]}, "run_times": {"this_property": ["HSE06 single point with band energies (14 atoms, 36 k-points, bands at 5 k-points, spin-polarised): 89 s on 16 vCPUs (AMD EPYC)."]}}